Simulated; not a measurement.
{"formula": "Mn2P2O7", "space_group": "C2/m", "property": "the electronic and static permittivities, Born charges and optical vibrations at Γ", "method": {"name": "the dielectric response, starting from the crystal as relaxed in LDA", "program": "our DFT code", "run_in": "LDA", "as_run": ["Our DFT code calculated the response to a field and the vibrations at Γ by perturbation theory in LDA, for the relaxed crystal, in its magnetic order."], "by_quantity": ["birefringence: LDA, of the electrons alone, at long wavelengths; in size", "refractive index: LDA, of the electrons alone, at long wavelengths"], "in_general": "Perturbation theory gives the electronic permittivity and, except in most magnets, the Born charges. Where it can't take the ground state's functional, another stands in. Harmonic vibrations give the ions' part. Against measurements, r²SCAN's electronic permittivity was typically 5% off (HSE06's 2%), at worst 31% high or 66% low, and the top frequency 3%. Across 120 crystals, r²SCAN's static permittivity was typically 4% off below 20, and 21% above. Our DFT code gives the electrons' response and force constants. A repeat uses VASP. Our own scripts take slopes where runs give only forces or Berry phases, impose symmetry and sum rules, find the modes, and apply Gonze and Lee's formulas."}, "notes": ["Our DFT code calculated the response to a field and the vibrations at Γ by perturbation theory in LDA, for the relaxed crystal, in its magnetic order."], "values": {"electronic_permittivity": 3.72, "static_permittivity": 11.0, "refractive_index": 1.929, "birefringence": 0.08, "lowest_optical_vibration_at_Γ_in_cm⁻¹": 96, "highest_vibration_at_Γ_without_the_longitudinal_shift_in_cm⁻¹": 1100, "highest_vibration_at_Γ_with_the_longitudinal_shift_in_cm⁻¹": 1196}, "structure": {"cell": {"a": 6.525, "b": 8.382, "c": 4.503, "beta": 102.66}, "sites": [["Mn", "4g", 0, 0.309, 0], ["P", "4i", 0.2192, 0, 0.4071], ["O", "2c", 0, 0, 0.5], ["O", "4i", 0.3784, 0, 0.7098], ["O", "8j", 0.2274, 0.1509, 0.2211]], "relaxed_in": "LDA", "starting_structure": "a calculated one from the Materials Project"}, "notes_on_the_results": {"notes": ["Electronic permittivity ε∞, with the ions held: 3.79 along b, and from 3.53 to 3.83 in the plane of a and c, with a mean of 3.72. Well below the gap and above the vibrations, the mean gives a refractive index of 1.929, and the birefringence is 0.080.", "Born charges in e, as means over directions: Mn +2.55 (principal values +2.27, +2.62 and +2.75), P +4.10, O1 −2.17 (principal values −4.48, −1.07 and −0.97), O2 −1.90 (principal values −2.88, −1.58 and −1.25), O3 −1.83 (principal values −2.75, −1.63 and −1.10).", "Static permittivity, with the ions free and the cell held: 8.83 along b, and from 9.42 to 14.6 in the plane of a and c, with a mean of 11.0. Of the 7.24 that the ions add to the mean, 2.60 comes from the vibration at 150 cm⁻¹ (kinetic energy 60% Mn, 29% O and 11% P), 1.04 from that at 247 cm⁻¹ (52% Mn, 38% O and 10% P) and 0.68 from that at 485 cm⁻¹ (62% O and 37% P). The lowest vibration that adds 0.1 or more is at 96 cm⁻¹ (88% O and 10% Mn), and adds 0.41. The polar vibrations' mean frequency, weighted by what each adds and taken over inverse squares, is 177 cm⁻¹.", "Optical vibrations at Γ, without the longitudinal shift, run from 96 to 1100 cm⁻¹, and number 30. The lowest one's kinetic energy is 88% O and 10% Mn, and the highest one's 92% O. With the field that a long polar wave brings, the highest frequency in any direction is 1196 cm⁻¹, and that vibration's kinetic energy is 66% O and 34% P."]}, "run_times": {"this_calculation": ["Our DFT code, LDA DFPT Γ-point phonons, permittivity and Born charges with their ground state (22 atoms, 75 k-points, 144-point k-mesh for the field's response in a reduced basis, spin-polarised): 6.5 min on 16 vCPUs (AMD EPYC)."]}}